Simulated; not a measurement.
{"formula": "Ca3Y2TaN6", "space_group": "C2/m", "property": "electric field gradients and quadrupole couplings", "method": {"name": "r²SCAN", "program": "dft", "known_error": "In our tests on 74 crystals, none a known magnet or with a U, 83 quadrupole couplings lay typically 10% from the measured ones, but small ones can be far off, and in four salts with nearly degenerate d orbitals Fe's Mössbauer splittings were mostly 1.6 to 3 times too large."}, "notes": ["The gradients are for atoms at rest. Vzz is the tensor's principal value of largest size. A coupling is the size of eQVzz/h, for the isotope's tabulated quadrupole moment Q (Stone, IAEA, INDC(NDS)-0833, 2021). A site's number counts its element's sites in the structure's order.", "Spin–orbit coupling is left out, which can move the gradients at and beside Ta. In our tests it moved some heavy elements' by next to nothing, and Bi's in Bi₂Se₃ by over half.", "The gradients are those of the magnetic state, whose order, uneven filling of the orbitals or slight distortion can give a site a gradient or an asymmetry that the structure's symmetry forbids. Where it makes a site's atoms differ, the largest is given. An NQR line leaves out the hyperfine field of that order, which would split it."], "caution": "Some of these results are doubtful; see the notes after them.", "structure": {"cell": {"a": 5.86, "b": 10.153, "c": 5.937, "beta": 109.26}, "sites": [["Ca", "2a", 0, 0, 0], ["Ca", "4g", 0, 0.3359, 0], ["Y", "4h", 0, 0.1667, 0.5], ["Ta", "2d", 0, 0.5, 0.5], ["N", "4i", 0.2688, 0, 0.7168], ["N", "8j", 0.2253, 0.348, 0.7203]], "relaxed_in": "r²SCAN", "starting_structure": "a calculated one from the Alexandria database"}, "values": {"sites": {"Ca1": {"Vzz_1e21_V_per_m2": 3.85, "asymmetry": 0.84, "isotope": "43Ca", "quadrupole_coupling_size_MHz": 3.8, "highest_NQR_line_MHz": 0.752}, "Ca2": {"Vzz_1e21_V_per_m2": -2.58, "asymmetry": 0.06, "isotope": "43Ca", "quadrupole_coupling_size_MHz": 2.54, "highest_NQR_line_MHz": 0.545}, "Y": {"Vzz_1e21_V_per_m2": 4.34, "asymmetry": 0.13}, "Ta": {"Vzz_1e21_V_per_m2": -2.69, "asymmetry": 0.1, "isotope": "181Ta", "quadrupole_coupling_size_MHz": 206, "highest_NQR_line_MHz": 44.2}, "N1": {"Vzz_1e21_V_per_m2": 0.96, "asymmetry": 0.11, "Vzz_axis": "towards a neighbouring Ta", "isotope": "14N", "quadrupole_coupling_size_MHz": 0.476, "highest_NQR_line_MHz": 0.37}, "N2": {"Vzz_1e21_V_per_m2": 1.08, "asymmetry": 0.07, "Vzz_axis": "towards a neighbouring Ta", "isotope": "14N", "quadrupole_coupling_size_MHz": 0.535, "highest_NQR_line_MHz": 0.411}}}, "ground_state": {"method": "r²SCAN", "program": "dft", "energy_above_hull_meV_per_atom": 76, "magnetic_order": "ferromagnetic", "kind_of_order_is_decided_in_this_method": false}, "notes_on_the_results": {"notes": ["By Löwdin's projections, N1's p orbital along the axis of Vzz holds 1.40 electrons, and the two across it 1.42 each on average; N2's p orbital along the axis of Vzz holds 1.40 electrons, and the two across it 1.43 each on average. These counts move charge from anions to cations, so they compare only between sites with like neighbours, and to about 0.03 electron. In our tests an imbalance of under 0.2 electron followed the gradient poorly.", "At Ca1, Ca2, Y and Ta, a coarser mesh of k-points may change the gradient by up to a quarter, or by 0.04 × 10²¹ V/m² where it is small.", "Where the asymmetry is near 1, Vzz's sign and axis say little.", "The remaining notes are on the crystal's structure and ground state.", "The magnetic order is undecided, since no order with opposed spins was tried. DFT often gives a metal weak moments that the real one lacks, so this one's may not be real.", "The ground state's Fermi level lies about 0.5 eV below a gap of about 1.3 eV, with 1 hole between them for every 12 atoms."]}, "run_times": {"this_property": ["r²SCAN single point with electric field gradients, 2 runs (12 atoms, spin-polarised): 41 s (576 k-points) and 82 s (11×11×11 k-mesh) on 16 vCPUs (AMD EPYC).", "r²SCAN single point (12 atoms, 576 k-points, spin-polarised): 57 s on 16 vCPUs (AMD EPYC).", "Together these used 48 vCPU-minutes."]}}